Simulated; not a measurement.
{"formula": "Al2Ge2O7", "space_group": "C2/m", "property": "electric field gradients and quadrupole couplings", "method": {"name": "r²SCAN", "program": "dft", "known_error": "In our tests on 74 crystals, 83 quadrupole couplings of various elements lay typically 10% from the measured ones, and within 25% four times in five, though small ones can be far off."}, "notes": ["The gradients are for atoms at rest. Vzz is the tensor's principal value of largest size. A coupling is the size of eQVzz/h, for the isotope's tabulated quadrupole moment Q (Stone, IAEA, INDC(NDS)-0833, 2021). A site's number counts its element's sites in the structure's order.", "The remaining notes are on the crystal's structure and ground state.", "The gap in r²SCAN is typically 20 to 30% too narrow, by our tests."], "caution": "Some of these results are doubtful; see the notes after them.", "values": {"sites": {"Al": {"Vzz_1e21_V_per_m2": -1.27, "asymmetry": 0.91, "Vzz_axis": "at 37° to its shortest bond (to O)", "isotope": "27Al", "quadrupole_coupling_size_MHz": 4.5, "highest_NQR_line_MHz": 1.21}, "Ge": {"Vzz_1e21_V_per_m2": 4.95, "asymmetry": 0.39, "isotope": "73Ge", "quadrupole_coupling_size_MHz": 23.5, "highest_NQR_line_MHz": 3.86}, "O1": {"Vzz_1e21_V_per_m2": 13.5, "asymmetry": 0.01, "isotope": "17O", "quadrupole_coupling_size_MHz": 8.36, "highest_NQR_line_MHz": 2.51}, "O2": {"Vzz_1e21_V_per_m2": 6.82, "asymmetry": 0.34, "isotope": "17O", "quadrupole_coupling_size_MHz": 4.22, "highest_NQR_line_MHz": 1.24}, "O3": {"Vzz_1e21_V_per_m2": 7.51, "asymmetry": 0.75, "isotope": "17O", "quadrupole_coupling_size_MHz": 4.65, "highest_NQR_line_MHz": 1.28}}}, "structure": {"cell": {"a": 5.969, "b": 8.294, "c": 4.853, "beta": 102.15}, "sites": [["Al", "4g", 0, 0.3116, 0], ["Ge", "4i", 0.25, 0, 0.39], ["O", "2c", 0, 0, 0.5], ["O", "4i", 0.43, 0, 0.7416], ["O", "8j", 0.2336, 0.1797, 0.1958]], "relaxed_in": "r²SCAN", "starting_structure": "a calculated one from the Open Quantum Materials Database"}, "ground_state": {"method": "r²SCAN", "program": "dft", "energy_above_hull_meV_per_atom": 123, "magnetic_order": "none"}, "notes_on_the_results": {"notes": ["By Löwdin's projections, Al's p orbital along the axis of Vzz holds 0.40 electrons, and the two across it 0.39 each on average. These counts move charge from anions to cations, so they compare only between sites with like neighbours, and to about 0.03 electron. In our tests an imbalance of under 0.2 electron followed the gradient poorly.", "Where the asymmetry is near 1, Vzz's sign and axis say little.", "The remaining notes are on the crystal's structure and ground state.", "Another structure of this formula, a measured one (COD 1001676) in space group C2/c, lies 95 meV per atom below the crystal."]}, "run_times": {"this_property": ["r²SCAN single point with electric field gradients (11 atoms, 360 k-points): 11 s on 4 vCPUs (AMD EPYC).", "r²SCAN single point (11 atoms, 360 k-points): 16 s on 4 vCPUs (AMD EPYC).", "Together these used 1.8 vCPU-minutes."]}}